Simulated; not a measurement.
{"formula": "Cs2TlGaCl6", "space_group": "Fm-3m", "property": "relaxed structure and formation energy", "method": {"name": "r²SCAN+rVV10", "program": "our DFT code"}, "notes": ["A learned potential took the relaxation's first steps, and DFT finished it. No distortion of lower symmetry was looked for, except any that an order of spins or orbitals brings, so the crystal may be unstable against one.", "The values with spin–orbit coupling rest on a further run, with no atom moved. All the others leave it out. In our tests on six compounds, our DFT code and VASP differed by 0.01 eV per atom on average in the coupling's effect on the formation energy.", "The hull is built from a list of measured and predicted phases of these elements, in the same method. Most of those were relaxed by a learned potential and then loosely by DFT, which in a few left the potential's cell as it was.", "Without spin–orbit coupling, which lowers free atoms of Tl, Pb, Bi and Po, the cohesive energy is too high.", "The formation energy is relative to bcc Cs, hcp Tl, α-Ga and Cl₂ molecules.", "Our list of phases has no other structure of this formula, so none was compared.", "The relaxed crystal is itself among the listed phases, one from the Materials Project.", "Without spin–orbit coupling, the gap in r²SCAN+rVV10 of a halide of Tl or Pb is typically about 10% too narrow."], "values": {"formation_energy_eV_per_atom": -1.788, "energy_above_hull_meV_per_atom": 31, "cohesive_energy_eV_per_atom": 3.27, "band_gap_eV": 2.72, "gap_is_direct": false, "least_direct_gap_eV": 3.41, "density_g_per_cm3": 4.08, "volume_Å3_per_atom": 30.65, "magnetic_order": "none", "formation_energy_with_spin_orbit_eV_per_atom": -1.77, "band_gap_with_spin_orbit_eV": 2.63, "least_direct_gap_with_spin_orbit_eV": 3.32, "dimensions_of_bonding": 3, "is_polar": false, "nearest_neighbours_Å": {"Ga–Cl": 2.37, "Tl–Cl": 2.98, "Cs–Cl": 3.8}, "neighbours": {"Cs": "12 Cl at 3.80 Å [CsCl₁₂ cuboctahedron]", "Tl": "6 Cl at 2.98 Å [TlCl₆ octahedron]", "Ga": "6 Cl at 2.37 Å [GaCl₆ octahedron]", "Cl": "1 Ga at 2.37 Å, 1 Tl at 2.98 Å (Ga–Cl–Tl 180°) and 4 Cs at 3.80 Å"}, "lowest_mixture_of_other_formulas": [{"formula": "CsGaCl4", "space_group": "Pnma", "share_of_atoms": 0.6, "formation_energy_eV_per_atom": -1.846, "structure_is_from": "the Materials Project"}, {"formula": "CsCl", "space_group": "Pm-3m", "share_of_atoms": 0.2, "formation_energy_eV_per_atom": -2.341, "structure_is_from": "the Materials Project"}, {"formula": "TlCl", "space_group": "Pm-3m", "share_of_atoms": 0.2, "formation_energy_eV_per_atom": -1.214, "structure_is_from": "the Materials Project"}], "energy_above_that_mixture_meV_per_atom": 31}, "structure": {"cell": {"a": 10.703}, "sites": [["Cs", "8c", 0.25, 0.25, 0.25], ["Tl", "4a", 0, 0, 0], ["Ga", "4b", 0.5, 0.5, 0.5], ["Cl", "24e", 0.2785, 0, 0]], "relaxed_in": "r²SCAN+rVV10", "before_relaxation": {"source": "a calculated one from the Open Quantum Materials Database", "space_group": "Fm-3m", "cell": {"a": 10.866}, "sites": [["Cs", "8c", 0.25, 0.25, 0.25], ["Tl", "4a", 0, 0, 0], ["Ga", "4b", 0.5, 0.5, 0.5], ["Cl", "24e", 0.2793, 0, 0]]}}, "notes_on_the_results": {"notes": ["Through its 6 Cl, Tl shares corners with 6 Ga. Through its 6 Cl, Ga shares corners with 6 Tl. That count leaves out Cs.", "No moments survive from a start with parallel spins.", "The band gap is indirect, from X to L. The least direct gap lies at a point near k = (0.71, 0.54, 0.25). Here k is in the reciprocal axes of the conventional cell."], "on_the_method": {"known_error": "On compounds with a large volume per atom in our tests, it missed measured formation enthalpies by 0.06 eV per atom and volumes by 1.7% on average. Its competing phases and elements may have used any of our builds. Put on one zero, their energies agreed within 0.13 meV per atom in nine of ten, but about one magnetic run in fifty ended in another state."}}, "run_times": {"relaxation_and_ground_state": ["The learned potential PET-MAD, first guess at the structure, which DFT may not use (10 atoms): 9 s on 4 vCPUs (Intel Xeon).", "Our DFT code, r²SCAN+rVV10 single point, 2 runs (10 atoms, 3×3×3 k-mesh): 4 s and 10 s (spin-polarised) on 4 vCPUs (Intel Xeon).", "Our DFT code, r²SCAN+rVV10 relaxation (10 atoms, 3×3×3 k-mesh, 5 steps): 9 s on 4 vCPUs (Intel Xeon).", "Our DFT code, r²SCAN+rVV10 relaxation (10 atoms, 5×5×5 k-mesh, 2 steps): 5 s on 16 vCPUs (Intel Xeon).", "Our DFT code, r²SCAN+rVV10 single point with band energies, 3 runs (10 atoms, 3×3×3 k-mesh): from 7 s (bands at 15 k-points) to 10 s (bands at 30 k-points) on 4 vCPUs (Intel Xeon), summing to 26 s.", "Our DFT code, r²SCAN+rVV10+SOC single point with band energies (10 atoms, 3×3×3 k-mesh, bands at 9 k-points): 8 s on 16 vCPUs (Intel Xeon).", "Together these used 7.3 vCPU-minutes."]}}